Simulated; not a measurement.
{"formula": "Sr2Ag3GaSn4", "space_group": "P-4m2", "property": "electric field gradients and quadrupole couplings", "method": {"name": "r²SCAN", "program": "dft", "known_error": "In our tests on 74 crystals, 83 quadrupole couplings of various elements lay typically 10% from the measured ones, and within 25% four times in five, though small ones can be far off."}, "notes": ["The gradients are for atoms at rest. Vzz is the tensor's principal value of largest size. A coupling is the size of eQVzz/h, for the isotope's tabulated quadrupole moment Q (Stone, IAEA, INDC(NDS)-0833, 2021). A site's number counts its element's sites in the structure's order.", "Spin–orbit coupling is left out, which can move the gradients at and beside Sn. In our tests it moved some heavy elements' by next to nothing, and Bi's in Bi₂Se₃ by over half.", "The remaining notes are on the crystal's structure and ground state.", "r²SCAN puts grey tin, the reference for Sn, about 0.1 eV per atom too far below white tin, the metal (against the real difference in Mehl et al., arXiv:2010.07168). So a metal's formation energy can be about 0.1 eV too high for each Sn atom, as our fit to measured intermetallics also finds, with a wide scatter. That changes its energy above the hull only where elemental Sn is a competing phase."], "caution": "Some of these results are doubtful; see the notes after them.", "structure": {"cell": {"a": 4.571, "c": 12.126}, "sites": [["Sr", "2g", 0, 0.5, 0.2482], ["Ag", "1a", 0, 0, 0], ["Ag", "2g", 0, 0.5, 0.6424], ["Ga", "1b", 0.5, 0.5, 0], ["Sn", "1c", 0.5, 0.5, 0.5], ["Sn", "1d", 0, 0, 0.5], ["Sn", "2g", 0, 0.5, 0.8657]], "relaxed_in": "r²SCAN", "starting_structure": "a calculated one from the Alexandria database"}, "values": {"sites": {"Sr": {"Vzz_1e21_V_per_m2": 2.36, "asymmetry": 0.61, "isotope": "87Sr", "quadrupole_coupling_size_MHz": 17.4, "highest_NQR_line_MHz": 2.81}, "Ag1": {"Vzz_1e21_V_per_m2": -5.5, "asymmetry": 0.0}, "Ag2": {"Vzz_1e21_V_per_m2": -5.47, "asymmetry": 0.24}, "Ga": {"Vzz_1e21_V_per_m2": -3.99, "asymmetry": 0.0, "Vzz_axis": "along c", "isotope": "69Ga", "quadrupole_coupling_size_MHz": 16.5, "highest_NQR_line_MHz": 8.26}, "Sn1": {"Vzz_1e21_V_per_m2": -16.1, "asymmetry": 0.0}, "Sn2": {"Vzz_1e21_V_per_m2": -17.3, "asymmetry": 0.0}, "Sn3": {"Vzz_1e21_V_per_m2": 9.05, "asymmetry": 0.44}}}, "ground_state": {"method": "r²SCAN", "program": "dft", "energy_above_hull_meV_per_atom": 12, "magnetic_order": "none"}, "notes_on_the_results": {"notes": ["By Löwdin's projections, Ga's p orbital along the axis of Vzz holds 0.77 electrons, and the two across it 0.71 each on average. These counts move charge from anions to cations, so they compare only between sites with like neighbours, and to about 0.03 electron. In our tests an imbalance of under 0.2 electron followed the gradient poorly.", "At Sr, Ag1, Ag2, Sn1, Sn2 and Sn3, a coarser mesh of k-points may change the gradient by up to a quarter, or by 0.04 × 10²¹ V/m² where it is small."]}, "run_times": {"this_property": ["r²SCAN single point with electric field gradients (10 atoms, 1,568 k-points): 28 s on 16 vCPUs (AMD EPYC).", "r²SCAN single point with electric field gradients (10 atoms, 726 k-points): 51 s on 4 vCPUs (AMD EPYC).", "r²SCAN single point (10 atoms, 384 k-points): 48 s on 4 vCPUs (AMD EPYC).", "Together these used 14 vCPU-minutes."]}}